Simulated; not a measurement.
{"formula": "Li2AgUBr8", "space_group": "P-1", "property": "effective masses", "method": {"name": "r²SCAN+U without spin–orbit coupling or phonons, as the bare bands' conductivity masses, averaged over each edge's carriers at 300 K", "program": "The DFT code and BoltzTraP2 26.3.1"}, "notes": ["A carrier's mass is the harmonic mean over directions.", "The distance to the next band is the least at one k-point, among the states within 0.1 eV of the edge.", "The moments are held in their order, which a real crystal may have lost at 300 K. Another order, even of nearly the same energy, can halve or double a heavy mass.", "Values are capped at 50 mₑ. A heavier mass is only rough, and the interpolation's noise can make it far too light.", "These masses can depend strongly on the U, and with the same U two codes differed by a quarter in one of our tests. Real carriers in such a crystal may hop as small polarons, which are left out.", "In reality an actinide's 5f bands are much changed by spin–orbit coupling and by correlation, which are left out, so the figures for any edge that is made of them are only a rough guide.", "The remaining notes are on the crystal's structure and ground state.", "The ground state's moments on uranium are the spins alone, without the orbital moments that spin–orbit coupling brings. The real moments on uranium, and their order, may be quite different, or they may vanish.", "In our tests on UO₂, CeO₂ and CeF₃, the gap in r²SCAN+U was about 1 to 3 eV too narrow (against the measured gaps in Chen and Kaltsoyannis, J. Phys. Chem. C 126, 11426, 2022; Lukens et al., Chemical Science, 2023; and Itoh et al., Journal of Luminescence, 2009).", "r²SCAN+U can choose the wrong magnetic order, or give one to a crystal that really has none."], "caution": "Some of these results are doubtful; see the notes after them.", "structure": {"cell": {"a": 6.758, "b": 7.127, "c": 9.365, "alpha": 64.04, "beta": 78.94, "gamma": 71.47}, "sites": [["Li", "2i", 0.437, 0.5265, 0.8345], ["Ag", "1a", 0, 0, 0], ["U", "1g", 0, 0.5, 0.5], ["Br", "2i", 0.0914, 0.8799, 0.342], ["Br", "2i", 0.089, 0.4766, 0.7823], ["Br", "2i", 0.3816, 0.805, 0.9442], ["Br", "2i", 0.4015, 0.2947, 0.4526]], "relaxed_in": "r²SCAN+U (U = 1 eV on uranium)", "starting_structure": "a calculated one from the Alexandria database"}, "values": {"electron_mass_mₑ": 8.7, "electron_masses_by_direction_mₑ": {"at 7° from c": 3.3, "at 17° from the normal to the ac plane": 22, "normal to the bc plane": "over 50"}, "electron_density_of_states_mass_mₑ": 6.7, "effective_density_of_conduction_states_at_300_K_per_cm3": 4.4e+20, "distance_to_the_next_conduction_band_of_its_spin_eV": 0.05, "hole_mass_mₑ": 4.6, "hole_masses_by_direction_mₑ": {"at 20° from the normal to the ab plane": 1.6, "at 21° from [1−1−1]": "over 50", "at 4° from a": "over 50"}, "hole_density_of_states_mass_mₑ": 8.0, "effective_density_of_valence_states_at_300_K_per_cm3": 5.7e+20, "distance_to_the_next_valence_band_of_its_spin_eV": 0.01}, "ground_state": {"method": "r²SCAN+U", "program": "dft", "energy_above_hull_meV_per_atom": 42, "magnetic_order": "antiferromagnetic", "kind_of_order_is_decided_in_this_method": false}, "notes_on_the_results": {"notes": ["Electrons: 3.33 mₑ at 7° from c, 22.4 at 17° from the normal to the ac plane and 1600 normal to the bc plane, with a harmonic mean of 8.69. Their density-of-states mass, with all bands and valleys, is 6.74 mₑ. At the edge's own wavevector, the next band of its spin lies 0.15 eV higher. Among the states within 0.1 eV of the edge, that vertical distance falls to about 0.05 eV.", "Holes: 1.57 mₑ at 20° from the normal to the ab plane, 62 at 21° from [1−1−1] and 160 at 4° from a, with a harmonic mean of 4.56. Their density-of-states mass, with all bands and valleys, is 7.99 mₑ. At the edge's own wavevector, the next band of its spin lies 0.05 eV lower. Among the states within 0.1 eV of the edge, that vertical distance falls to about 0.01 eV.", "HSE06 puts a band edge in another valley, so the masses may differ from these.", "The gap of these bands, 0.81 eV, is well under HSE06's, 1.86, so their edges may be other states than the real ones, or have other shapes.", "The magnetic cell is twice as large as the crystal's primitive cell. That folds the bands, so the next band can be the same one, brought from another wavevector.", "The remaining notes are on the crystal's structure and ground state.", "Started from a learned potential's guess instead, DFT relaxes the crystal into another form, with space group P2/m and 30.91 Å³ per atom, which is 13 meV per atom lower, and which the energy above the hull doesn't count.", "The magnetic order is undecided, since the lowest states are too close to rank with confidence."], "on_the_method": {"known_error": "We have no test on magnets or on bands as narrow as its electrons' and holes', whose masses depend strongly on the functional and the U, and whose real carriers often hop as small polarons."}}, "run_times": {"this_property": ["r²SCAN+U single point with band energies, 4 runs (24 atoms, 60 k-points, spin-polarised): from 1.9 min (bands at 46 k-points) to 4.6 min (bands at 320 k-points) on 16 vCPUs (Intel Xeon), summing to 15 min.", "BoltzTraP2, band interpolation and Boltzmann transport (24 atoms, 10 bands, 297 irreducible k-points): 3 s on 4 vCPUs (Intel Xeon).", "Together these used 4.1 vCPU-hours."]}}